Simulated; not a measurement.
{"formula": "MoSi2", "space_group": "P6_222", "property": "a dopant's or impurity's charge states, levels and formation energy", "of": {"defect": "interstitial Ag"}, "series": ["Guests between the atoms in MoSi2 (P6_222)", "Ag between the atoms in different crystals"], "results": {"r²SCAN": {"method": {"name": "r²SCAN supercell at one k-point, searched from several starting structures in PBEsol, corrected for its size, and set against HSE06's band edges, with the energies of the states that are stable or nearly so from a larger supercell of 162 atoms at four k-points", "program": "VASP 6.6.1 for the supercells and the alignment of the band edges, and our DFT code for the host's permittivities, gap in HSE06 and competing phases, with our own scripts for the search, the relaxations and the size correction", "known_error": "As it's run here, against 10 measured levels of interstitials (all in Si or Ge), this method was 0.08 eV off on average, or 7% of the gap (18% at worst), where guessing mid-gap is 27% off. Any that it didn't find in the gap (2) count as at its edge. That passed our mark. As it's run here, against 33 measured levels of 4d and 5d metals on a site (21 in Si or Ge), this method was 0.18 eV off on average, or 14% of the gap (35% at worst), and mostly too high, where guessing mid-gap is 26% off. Any that it didn't find in the gap (5) count as at its edge. That passed our mark. For impurities of all sorts it missed our pass mark in Ge, since it lacked over a fifth of the levels and it often mistook the change from one guest to another: 29 levels were 24% of the gap off on average, and mostly too high. The tests of the method as it's run here weren't blind: the calculation, and our rules for which values count, were refined after results on those cases had been seen, though nothing was fitted to them. Formation energies were checked only for 8 interstitial 3d metals in Si, and were 0.43 eV (16%) from measured ones on average, and mostly too low.", "formation_energies": "They are VASP's, all lowered by 0.04 eV, which is our DFT code's difference from it on single points at a charge of +1, each with its own elements. That is because VASP's PAW files here are lighter."}, "values": {"host_band_gap_in_HSE06_eV": 0.54, "stable_charges": [1, -1], "further_charges_may_be_stable": true, "transition_levels": [{"charges": "+1/-1", "above_valence_band_eV": 0.45, "below_conduction_band_eV": 0.09}], "formation_energy_with_fermi_level_at_valence_band_top_eV": {"+1": 7.12, "-1": 8.02}, "formation_energy_with_fermi_level_in_mid_gap_eV": 7.39, "growth_for_these_energies": {"favours_the_defect": "most", "chemical_potentials_from_elements_at_0_K_eV": {"Ag": 0.0}, "in_equilibrium_with": ["elemental Ag"]}}, "bader_charges": {"method": "Bader's partition of r²SCAN's density in our DFT code, on VASP's structures and spins, in units of e. They are usually much smaller than formal charges.", "doubt": "For this defect, or for many in silicon, our DFT code warned of the partition, or left some electrons in basins without a nucleus. So all these charges may be far off.", "by_the_cell's_charge": {"+1": {"guest": -1.94, "nearest_neighbours": [{"element": "Mo", "count": 4, "mean_charge": 0.29, "in_the_perfect_crystal": 0.18}, {"element": "Si", "count": 4, "mean_charge": 0.35, "in_the_perfect_crystal": -0.09}]}, "−1": {"guest": -0.64, "nearest_neighbours": [{"element": "Mo", "count": 2, "mean_charge": 0.15, "in_the_perfect_crystal": 0.18}, {"element": "Si", "count": 4, "mean_charge": 0.21, "in_the_perfect_crystal": -0.09}]}}}, "second_code": {"method": "Our DFT code repeated the stable states in r²SCAN as single points on VASP's structures and spins, with its own PAW files and its own energies of the elements. It then searched each for a lower electronic state, with the spin free and the atoms held. The structures, the band edges, any change in a larger supercell and any hydrogen-like estimate are taken from the first calculation, so those aren't checked.", "levels_above_valence_band": {"(+1/−1)": {"VASP_eV": 0.45, "dft_eV": 0.45, "difference_as_percent_of_the_gap": -0.4}}, "formation_energy_from_the_elements_in_mid_gap": {"VASP_eV": 7.43, "dft_eV": 7.39, "difference_as_percent": -0.5}, "search_by_charge": {"+1": "It found no state more than 0.05 eV lower.", "−1": "It found no state more than 0.05 eV lower."}}}, "HSE06": {"method": {"name": "HSE06 supercell at one k-point, with the atoms relaxed from where r²SCAN left them after a search in PBEsol, and corrected for its size, with r²SCAN's changes of energy in a larger supercell of 162 atoms at four k-points", "program": "Our DFT code, after the semilocal runs in VASP 6.6.1, with our own scripts for the search, the relaxations and the size correction", "known_error": "As it's run here, against 9 measured levels of interstitials (all in Si or Ge), this method was 0.13 eV off on average, or 12% of the gap (28% at worst), where guessing mid-gap is 26% off. Any that it didn't find in the gap (2) count as at its edge. That missed our pass mark, since it lacked over a fifth of the levels. It gave no value for 1 more. As it's run here, against 33 measured levels of 4d and 5d metals on a site (21 in Si or Ge), this method was 0.12 eV off on average, or 10% of the gap (32% at worst), and mostly too high, where guessing mid-gap is 26% off. Any that it didn't find in the gap (6) count as at its edge. That passed our mark. For impurities of all sorts it missed our pass mark in Ge, since it lacked over a fifth of the levels and it often mistook the change from one guest to another: 30 levels were 24% of the gap off on average, and mostly too high. The tests of the method as it's run here weren't blind: the calculation, and our rules for which values count, were refined after results on those cases had been seen, though nothing was fitted to them."}, "values": {"host_band_gap_eV": 0.54, "stable_charges": [1, -1], "further_charges_may_be_stable": true, "transition_levels": [{"charges": "+1/-1", "above_valence_band_eV": 0.47, "below_conduction_band_eV": 0.07}]}, "second_code": {"method": "For a random sample, VASP repeated this study in HSE06 with its own PAW files, from the same structures of r²SCAN's, which it relaxed. It shares the host's gap, the step from the supercell's k-point to the valence-band top, the permittivity and r²SCAN's changes in a larger supercell. It tried only the spins that r²SCAN had, and made no search for a lower state.", "levels_above_valence_band": {"(+1/−1)": {"dft_eV": 0.47, "VASP_eV": 0.47, "difference_as_percent_of_the_gap": 0.9}}, "formation_energy_from_the_elements_in_mid_gap": {"dft_eV": 7.53, "VASP_eV": 7.49, "difference_as_percent": -0.6}}}, "DD-RSH-CAM": {"method": {"name": "DD-RSH-CAM supercell at one k-point, with the atoms relaxed from where r²SCAN left them after a search in PBEsol, and corrected for its size, with r²SCAN's changes of energy in a larger supercell of 162 atoms at four k-points", "program": "Our DFT code, after the semilocal runs in VASP 6.6.1, with our own scripts for the search, the relaxations and the size correction", "known_error": "As it's run here, against 9 measured levels of interstitials (all in Si or Ge), this method was 0.23 eV off on average, or 20% of the gap (54% at worst), and mostly too high, where guessing mid-gap is 26% off. Any that it didn't find in the gap (2) count as at its edge. That missed our pass mark, since it lacked over a fifth of the levels. It gave no value for 1 more. As it's run here, against 31 measured levels of 4d and 5d metals on a site (21 in Si or Ge), this method was 0.17 eV off on average, or 13% of the gap (32% at worst), and mostly too high, where guessing mid-gap is 25% off. Any that it didn't find in the gap (6) count as at its edge. That passed our mark. It gave no value for 2 more. For impurities of all sorts it missed our pass mark in Ge, since it lacked over a fifth of the levels and it often mistook the change from one guest to another: 30 levels were 23% of the gap off on average, and mostly too high. The tests of the method as it's run here weren't blind: the calculation, and our rules for which values count, were refined after results on those cases had been seen, though nothing was fitted to them."}, "values": {"host_band_gap_eV": 0.36, "stable_charges": [1, -1], "further_charges_may_be_stable": true, "transition_levels": [{"charges": "+1/-1", "above_valence_band_eV": 0.3, "below_conduction_band_eV": 0.06}]}, "second_code": {"method": "For a random sample, VASP repeated this study in DD-RSH-CAM with its own PAW files, from the same structures of r²SCAN's, which it relaxed. It shares the host's gap, the step from the supercell's k-point to the valence-band top, the permittivity and r²SCAN's changes in a larger supercell. It tried only the spins that r²SCAN had, and made no search for a lower state.", "levels_above_valence_band": {"(+1/−1)": {"dft_eV": 0.3, "VASP_eV": 0.29, "difference_as_percent_of_the_gap": -2.5}}}}}, "agreement": "The functionals r²SCAN, HSE06 and DD-RSH-CAM agree that this defect can turn positive (a donor level) or negative (an acceptor level), and that it is stable at a charge of +1 and −1. A level counts here however deep it is, and needn't dope the crystal. Further charges may be stable in each. The one level that can be compared is (+1/−1): r²SCAN, HSE06 and DD-RSH-CAM put it 83%, 87% and 83% of the way up their gaps, and differ by 4% of the gap. These results aren't independent: the hybrids start from r²SCAN's structures and spins, or from each other's, and try no other charge, and r²SCAN takes HSE06's band edges.", "formation_energy_from_the_elements_in_mid_gap": {"about": "The guest comes from its element at 0 K, and any atom that it replaces returns to its own, so no compound limits their chemical potentials. The Fermi level is in the middle of HSE06's gap, and each method has its own lowest charge there. The elements have r²SCAN's structures and magnetic orders in each method, but for weak moments and moves worth under 0.05 eV, and any change that r²SCAN found in a larger supercell is added in each. Unless it's noted otherwise, the r²SCAN and rev-vdW-DF2 values are VASP's, shifted by our DFT code's difference from it on single points in r²SCAN. The HSE06 value comes from the same code and supercells as its levels, with no dispersion forces. The rev-vdW-DF2 value comes from single points in VASP on r²SCAN's structures and spins, at each charge within 0.5 eV of the lowest in r²SCAN. HSE06's and rev-vdW-DF2's formation energies haven't been checked against measurements.", "r²SCAN": {"program": "VASP, shifted towards our DFT code", "charge": 1, "energy_eV": 7.39}, "HSE06": {"program": "our DFT code", "charge": 1, "energy_eV": 7.53, "by_charge_with_fermi_level_at_valence_band_top_eV": {"+1": 7.26, "−1": 8.2}}, "rev-vdW-DF2": {"program": "VASP, shifted towards our DFT code", "charge": 1, "energy_eV": 7.47}, "agreement": {"on_the_sign": "they agree", "spread_eV": 0.14, "spread_as_percent_of_the_mean_size": 2}}, "explaining_quantities": {"about": "These are for the first supercell, and the charges that came out stable, except those whose energy is only an estimate. Each functional relaxes from the last one's structure, and stops once it's predicted to gain under 8 meV more (16 in r²SCAN, after its first step), so distances may be a few hundredths of an Å off its own minimum, or still the last one's. One k-point can split bonds that should be equal, by as much as 6% for a soft centre in a narrow gap, and so a splitting of that size doesn't show a real distortion. A guest's move off its site may be false too. Orbitals are Kohn–Sham ones at the supercell's one k-point, which misses the band edges, and count from that functional's own valence-band top with no correction for the cell's charge, so they aren't transition levels. The nearest atoms needn't all be bonded.", "host_band_edges_on_r²SCAN's_structure_with_the_mean_potentials_aligned": {"r²SCAN": {"valence_band_top_eV": 0.0, "conduction_band_bottom_eV": 0.16}, "HSE06": {"valence_band_top_eV": -0.21, "conduction_band_bottom_eV": 0.32}}, "host_static_permittivity_in_r²SCAN_principal_values": [47.0, 55.0, 55.0], "r²SCAN": {"moments_and_shares": "within VASP's atomic spheres", "by_charge": {"+1": {"nearest_atoms_Å": {"Si": [2.2, 2.2, 2.2, 2.2], "Mo": [2.66, 2.66, 2.66, 2.66]}, "largest_move_of_a_host_atom_Å": 0.55, "the_cell's_moment_μB": 0, "highest_filled_orbital": {"eV": -0.37, "percent_on_the_guest": 0}, "lowest_empty_orbital": {"eV": 0.45, "percent_on_the_guest": 1}}, "-1": {"no_atom_moved_in_this_functional": true, "nearest_atoms_Å": {"Si": [2.23, 2.46, 2.51, 2.62], "Mo": [2.57, 2.61, 2.76]}, "largest_move_of_a_host_atom_Å": 1.92, "the_cell's_moment_μB": 0, "highest_filled_orbital": {"eV": 0.04, "percent_on_the_guest": 1}, "lowest_empty_orbital": {"eV": 0.34, "percent_on_the_guest": 1}}}}, "HSE06": {"moments_and_shares": "Hirshfeld's and Voronoi's, in our DFT code", "by_charge": {"+1": {"nearest_atoms_Å": {"Si": [2.19, 2.19, 2.19, 2.19], "Mo": [2.66, 2.66, 2.66, 2.66]}, "largest_move_of_a_host_atom_Å": 0.53, "the_cell's_moment_μB": 0, "highest_filled_orbital": {"eV": -0.4, "percent_on_the_guest": 0}, "lowest_empty_orbital": {"eV": 0.83, "percent_on_the_guest": 1}}, "-1": {"nearest_atoms_Å": {"Si": [2.22, 2.47, 2.51, 2.62], "Mo": [2.58, 2.61, 2.77]}, "largest_move_of_a_host_atom_Å": 1.92, "the_cell's_moment_μB": 0, "highest_filled_orbital": {"eV": 0.04, "percent_on_the_guest": 1}, "lowest_empty_orbital": {"eV": 0.68, "percent_on_the_guest": 1}}}}, "DD-RSH-CAM": {"moments_and_shares": "Hirshfeld's and Voronoi's, in our DFT code", "by_charge": {"+1": {"nearest_atoms_Å": {"Si": [2.19, 2.19, 2.19, 2.2], "Mo": [2.66, 2.66, 2.66, 2.66]}, "largest_move_of_a_host_atom_Å": 0.54, "the_cell's_moment_μB": 0, "highest_filled_orbital": {"eV": -0.4, "percent_on_the_guest": 0}, "lowest_empty_orbital": {"eV": 0.61, "percent_on_the_guest": 1}}, "-1": {"nearest_atoms_Å": {"Si": [2.22, 2.48, 2.52, 2.62], "Mo": [2.58, 2.61, 2.77]}, "largest_move_of_a_host_atom_Å": 1.92, "the_cell's_moment_μB": 0, "highest_filled_orbital": {"eV": 0.02, "percent_on_the_guest": 1}, "lowest_empty_orbital": {"eV": 0.5, "percent_on_the_guest": 1}}}}}, "structure": {"host": {"relaxed_in": "r²SCAN", "relaxed_by": "our DFT code", "cell": {"a": 4.584, "c": 6.577}, "sites": [["Mo", "3c", 0.5, 0, 0], ["Si", "6i", 0.1639, 0.3278, 0]], "starting_structure": "a calculated one from the Materials Project"}, "defect_in_r²SCAN": {"supercell_vectors_Å": [[0.0, -7.94, -6.577], [0.0, -7.94, 6.577], [-9.168, 0.0, -6.577]], "the_16_nearest_atoms_from_the_guest_by_charge_Å": {"+1": [["Si", 1.55, -0.62, 1.43], ["Si", -1.56, 0.63, 1.42], ["Si", -0.25, -1.65, -1.42], ["Si", 0.24, 1.66, -1.42], ["Mo", -1.24, -2.04, 1.17], ["Mo", -2.39, -0.06, -1.16], ["Mo", 2.39, 0.07, -1.16], ["Mo", 1.23, 2.05, 1.17], ["Si", 1.16, 0.62, -3.36], ["Si", -1.17, -0.61, -3.36], ["Si", -1.12, -0.71, 3.36], ["Si", 1.11, 0.72, 3.36], ["Si", 1.13, -3.26, 1.08], ["Si", -1.14, 3.27, 1.08], ["Si", 2.29, -2.62, -1.09], ["Si", -2.29, 2.63, -1.09]], "-1": [["Si", 0.03, 1.82, -1.28], ["Si", 1.05, 0.93, 2.02], ["Si", 2.21, -1.15, -0.22], ["Mo", -1.33, -0.48, 2.15], ["Mo", -0.11, -2.6, -0.21], ["Si", -2.36, -1.12, -0.18], ["Mo", 1.08, -0.48, -2.5], ["Mo", 2.34, 1.57, -0.21], ["Si", 1.04, -1.78, 2.0], ["Mo", -2.48, 1.6, -0.21], ["Si", -1.47, 0.8, -2.55], ["Si", -1.24, -1.77, -2.36], ["Si", -1.31, 2.11, 2.08], ["Si", -0.43, 3.23, 0.21], ["Si", 1.54, 2.1, -2.76], ["Si", -1.28, -3.08, 1.99]]}}}, "notes": {"on all the methods": ["Charges from +3 to −1 were calculated, in a supercell of 72 atoms whose images lie 10.3 Å apart. There, at one mean-value k-point, away from Γ, VASP relaxed 96 defect structures with PBEsol, and then, with r²SCAN, the best at each charge that the defect held. A relaxation stops, often at its first step in the second functional, once it is predicted to gain under 4 meV more in the first or 8 meV in the second (16 after its first step), and that gain is counted. One that runs out of steps may have up to 50 meV left. The size correction (after Kumagai and Oba) uses a static permittivity of 47 to 55 by axis. That permittivity may not be converged. Of the structures in PBEsol, 72 began from random places, at charges of +1, 0 and −1. An earlier best structure at each such charge was also relaxed further in PBEsol, towards a tolerance of 0.2 meV. Where PBEsol left other forms near the best there, the lowest few were relaxed in r²SCAN too. Last, two in PBEsol began from the best structure of a nearby charge. That stage, with its finds carried to nearby charges, lowered the first supercell's own state by 0.12 eV at 0. Since the first supercell's size can decide between close structures, two more of them, at a charge of −1, were relaxed in r²SCAN in a larger one too. No clearly lower state came of that.", "The level (+1/−1) lies so near the conduction-band bottom that the charge −1 may not be stable.", "Only its likeliest places and some random ones were calculated, so a lower one may have been missed.", "A guest that takes a host atom's site, and leaves that atom between the others, can count as this defect too, but the search often misses such forms. The values aren't compared with those of the two as separate defects, which may cost less.", "At a charge of −1 it has in effect taken one Si's site in the first supercell, so the atom without a site is the host's.", "Only the nearest neighbours are listed, so longer bonds may be left out.", "Every value leaves out spin–orbit coupling, which in r²SCAN hardly changes the host's gap.", "The host was relaxed with its symmetry kept. On a coarser k-mesh that both codes took, VASP's gap with the supercell's PAW files differs from our DFT code's in HSE06 by +0.002 eV (+0.4%), and in DD-RSH-CAM by −0.005 eV (−1.4%).", "DD-RSH-CAM's share of exact exchange comes from the electronic permittivity in r²SCAN, and wasn't made self-consistent. Fitted to the screening in the random-phase approximation on r²SCAN's bands, its inverse range is 1.50 Å⁻¹.", "The search can still miss a lower structure. In 91 settled defects of a random sample, twelve further random starting structures at each charge that they held lowered the least energy at some Fermi level by over 0.1 eV in 11, in r²SCAN's first supercell. The median of those falls was 0.4 eV (17% of the gap), and the largest 1.9 eV. Counting unstable charges too, 27 of 424 states fell by over 0.1 eV. This record's search had one more round than was tested there, and how often that still misses a structure wasn't measured.", "At a charge of 0, the search's last stage replaced its earlier state, for a gain of under 0.5 eV. That earlier state could still be the lower in a larger supercell or a hybrid.", "To scale any error here, 0.1 eV is 19% of this crystal's gap in HSE06. The tests and other runs of ours that the methods' notes cite mostly used earlier builds of the programs."], "on r²SCAN": ["Aligned by the mean electrostatic potential, HSE06's valence-band top lies 0.21 eV below r²SCAN's, and its conduction-band bottom 0.16 eV above r²SCAN's, whose gap is 0.16 eV with the supercell's settings. Unless it is said below, a deep level stays put while those edges move, so its depth changes by that edge's shift.", "With r²SCAN, VASP also relaxed the states that are stable or nearly so in a larger supercell, of 162 atoms whose images lie 13.2 Å apart, and corrected them likewise. That changed their energies by −0.09 eV at +1, −0.13 eV at 0 and −0.17 eV at −1. In that cell they and the perfect crystal were last relaxed with four k-points in place of one, which by itself changed their energies by up to 0.03 eV. The results include those changes, while the structures are the first cell's. Any other charge takes the change of the nearest one that was repeated. Counting from the valence-band top, the first cell alone gave (+1/−1) at 0.49 eV.", "The level (+1/−1) takes more than one electron at once, but there the charge 0 lies 0.09 eV higher by a hydrogen-like estimate, so near that a negative U isn't shown.", "At a charge of +1, it has 4 Si at 2.20 Å and 4 Mo at 2.66 Å. At a charge of −1, it has 4 Si at 2.23 to 2.62 Å and 2 Mo at 2.57 to 2.61 Å, and one Si atom has moved 1.9 Å away from it.", "Where Ag has a partly filled d or f shell, its levels are less sure, since r²SCAN misplaces such a shell.", "The chemical potentials rest on energies at 0 K in r²SCAN, by our DFT code, of the elements, the host and any competing phases, each relaxed within its symmetry and searched for lower magnetic states in small cells. Those phases were picked from lists of known and predicted crystals by earlier calculations and learned potentials' estimates, so one may have been missed. Unmeasured cells that seem to be only the host with a little of the guest weren't counted."], "on HSE06": ["Our DFT code then relaxed the perfect cell and three of the defect's structures in HSE06, on the same lattice. The perfect cell's atoms hardly moved. The valence-band top and the gap of 0.54 eV are HSE06's by our DFT code for the crystal's own cell, whose atoms were relaxed likewise, but on a k-mesh and with its symmetry kept. That hardly changed the gap.", "At each structure's end our DFT code searched for a lower electronic state, with the net spin free. The atoms were held in that search, so it can miss a state that is lower only once they have moved. For the states that count it found none more than 0.03 eV lower.", "With r²SCAN, VASP also relaxed the states that are stable or nearly so in a larger supercell, of 162 atoms whose images lie 13.2 Å apart, and corrected them likewise. That changed their energies by −0.09 eV at +1, −0.13 eV at 0 and −0.17 eV at −1. In that cell they and the perfect crystal were last relaxed with four k-points in place of one, which by itself changed their energies by up to 0.03 eV. HSE06 wasn't run in that cell, and its energies at those charges are given the same changes. Any other charge takes the change of the nearest one that was repeated.", "As the Fermi level rises through the gap, the defect's charge goes from +1 to −1. (+1/−1) lies 0.47 eV above the valence-band top and 0.07 eV below the conduction-band bottom. It takes more than one electron at once, but there the charge 0 lies 0.07 eV higher by a hydrogen-like estimate, so near that a negative U isn't shown.", "Counting from the valence-band top, the study from r²SCAN's energies, in the same gap, has (+1/−1) at 0.45 eV.", "At a charge of +1, it has 4 Si at 2.19 Å and 4 Mo at 2.66 Å. At a charge of −1, it has 4 Si at 2.22 to 2.62 Å and 2 Mo at 2.58 to 2.61 Å, and one Si atom has moved 1.9 Å away from it.", "The defect's own relaxation in HSE06 gained 0.01 eV at +1, 0.01 eV at 0 and 0.01 eV at −1.", "Where Ag has a partly filled d or f shell, its levels are less sure, since its starting structures and spins come from semilocal functionals, and a hybrid too can misplace such a shell."], "on DD-RSH-CAM": ["Our DFT code then relaxed the perfect cell and three of the defect's structures in DD-RSH-CAM, on the same lattice. The perfect cell's atoms hardly moved. The valence-band top and the gap of 0.36 eV are DD-RSH-CAM's by our DFT code for the crystal's own cell, whose atoms were relaxed likewise, but on a k-mesh and with its symmetry kept. That hardly changed the gap. DD-RSH-CAM's share of exact exchange falls from 100% at short range to 4% at long range, which is the inverse of the crystal's electronic permittivity, and is half way between at 0.3 Å. Where a band edge is made of d levels whose shell isn't full, DD-RSH-CAM's gap can be far too wide: by 1 to 3 eV in the monoxides from MnO to NiO (Liu et al., 2020, J. Phys.: Condens. Matter 32, 015502). In our tests it is 0.7 eV too wide in TiO₂, whose shell is empty, and in LiCoO₂, whose cobalt has no moment, it is 6.5 eV where HSE06 gives 4.2.", "At each structure's end our DFT code searched for a lower electronic state, with the net spin free. The atoms were held in that search, so it can miss a state that is lower only once they have moved. For the states that count it found none more than 0.03 eV lower.", "With r²SCAN, VASP also relaxed the states that are stable or nearly so in a larger supercell, of 162 atoms whose images lie 13.2 Å apart, and corrected them likewise. That changed their energies by −0.09 eV at +1, −0.13 eV at 0 and −0.17 eV at −1. In that cell they and the perfect crystal were last relaxed with four k-points in place of one, which by itself changed their energies by up to 0.03 eV. DD-RSH-CAM wasn't run in that cell, and its energies at those charges are given the same changes. Any other charge takes the change of the nearest one that was repeated.", "As the Fermi level rises through the gap, the defect's charge goes from +1 to −1. (+1/−1) lies 0.30 eV above the valence-band top and 0.06 eV below the conduction-band bottom. It takes more than one electron at once, but there the charge 0 lies 0.06 eV higher by a hydrogen-like estimate, so near that a negative U isn't shown.", "Counting from the valence-band top, the study from r²SCAN's energies, in HSE06's gap of 0.5 eV, has (+1/−1) at 0.45 eV. That puts (+1/−1) 0.09 eV below HSE06's conduction-band bottom.", "At a charge of +1, it has 4 Si at 2.19 Å and 4 Mo at 2.66 Å. At a charge of −1, it has 4 Si at 2.22 to 2.62 Å and 2 Mo at 2.58 to 2.61 Å, and one Si atom has moved 1.9 Å away from it.", "The defect's own relaxation in DD-RSH-CAM gained 0.01 eV at +1, 0.01 eV at 0 and 0.01 eV at −1.", "Where Ag has a partly filled d or f shell, its levels are less sure, since its starting structures and spins come from semilocal functionals, and a hybrid too can misplace such a shell."]}, "run_times": ["HSE06 single point, with a search for lower states, in our DFT code (72 atoms): 599 s on 8 vCPUs (Intel Xeon).", "HSE06 relaxation, with a search for lower states, in our DFT code, 4 runs (72 to 73 atoms): 132 to 1,398 s each on 8 vCPUs (Intel Xeon).", "HSE06 band edges of the host in our DFT code, 2 runs (9 atoms): 13 s each on 16 vCPUs (AMD EPYC, Intel Xeon).", "HSE06 relaxation of the host's own cell in our DFT code (9 atoms): 14 s on 8 vCPUs (AMD EPYC).", "DD-RSH-CAM single point, with a search for lower states, in our DFT code (72 atoms): 350 s on 8 vCPUs (Intel Xeon).", "DD-RSH-CAM relaxation, with a search for lower states, in our DFT code, 4 runs (72 to 73 atoms): 276 to 469 s each on 8 vCPUs (AMD EPYC, Intel Xeon).", "DD-RSH-CAM band edges of the host in our DFT code, 2 runs (9 atoms): 18 to 73 s each on 16 vCPUs (Intel Xeon).", "DD-RSH-CAM relaxation of the host's own cell in our DFT code (9 atoms): 30 s on 8 vCPUs (Intel Xeon).", "HSE06 single point of a reference in our DFT code (1 atoms): 9 s on 8 vCPUs (AMD EPYC).", "r²SCAN single point, with a search for lower states, in our DFT code, 3 runs (72 to 73 atoms): 38 to 180 s each on 8 vCPUs (AMD EPYC, Intel Xeon).", "r²SCAN single point of a reference in our DFT code (1 atoms): 4 s on 8 vCPUs (AMD EPYC)."]}